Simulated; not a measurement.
{"material": "amorphous HfSiO₄", "defect": "Nb in place of Hf", "method": "These results are calculated by density functional theory, in the hybrid HSE06 unless a key names another functional. The film is modelled by 6 periodic cells, with no surface, which were chosen from 8 for a low energy, a wide gap and few dangling bonds. First the learned potential PET-MAD-S 1.6 quenched them from the melt at about 70 K/ps, with springs to keep hot anions from pairing. r²SCAN then aged each by keeping whichever of over 100 local disturbances lowered it, and r²SCAN+rVV10 relaxed it to zero stress. Plain r²SCAN then relaxed its atoms once more. Each site is a random Hf atom of a cell. The film only relaxes about the defect, and isn't melted or annealed with it, so an impurity that was there during growth may be bonded otherwise. Our plane-wave PAW DFT code relaxed each charge at fixed volume and spin, first in r²SCAN (500 eV) from distorted starts and from the neighbouring charges' structures, and then in HSE06 (450 eV) from the best of those, at Γ. Spin–orbit coupling and zero-point motion are left out. Charged cells have Kumagai and Oba's correction, and vertical levels that of Gake et al., both in our own code, with the film's dielectric constants from perturbation theory in r²SCAN, at Γ in one to three of its cells.", "known_error": "In our tests, mostly on vacancies, H and main-group guests in oxides and nitrides, a site's thermodynamic level in HSE06 moved by 0.05 eV in VASP at the same structures (root mean square), by 0.2 in a cell four times as large, and by 0.2 with 60% more starts, which moved a mean of six sites by 0.1. Most hardly moved, and a few by 1 eV or more. Those starts moved HSE06's vertical levels by 0.4 eV, and formation energies in both HSE06 and r²SCAN by 0.2, apart from two sites in Si₃N₄. Where we compared them, HSE06's gaps of such cells lay from about 1.5 eV under measured ones (SiO₂ and AlN) to about 1 over (Nb₂O₅), so whether a level near an edge is in a real film's gap isn't settled.", "check_against_measurements": "In HSE06, eleven vertical levels in amorphous oxides were 0.9 eV from measured absorption, photoemission and detrapping energies (root mean square), which misses our bar of 0.6, though an absorption also has the attraction that these leave out. The error in a change was 1.2 eV, against 2.1 for predicting none. HSE06's thermodynamic levels in two silicate glasses failed against redox potentials in melts: under 80% of pairs were in order, and changes were worse than predicting none. A melt compensates each charge and these cells don't, and the errors follow the defect's charge, by about 1 eV for each unit.", "definitions": "A level is the Fermi level at which two relaxed charges are equal in energy, whatever barrier lies between them. A vertical level keeps the atoms of its first charge, and has no attraction between electron and hole. Each method's edges are its own highest filled and lowest empty levels of the same cell with nothing added. They can be tail states, and they and the film's own traps can lie on the miscoordinated atoms that a fast quench leaves. U is the level at which a charge gains an electron less that at which it loses one. It is given only at sites where every carrier is on or beside the defect, and the spin on the Nb changes in both steps with no bond between anions made or broken, so its mean needn't be the difference of the mean levels. A carrier counts as spread if under about half of it lies in a sphere of 15 atoms' volume. So small a cell can't hold a shallow, hydrogen-like state. A state with no unpaired electron is spin-restricted. Each method has its own state of each charge, which is the lowest that it found, except that one with a spread carrier has to be 0.7 eV lower to count, and one with a carrier trapped elsewhere 0.5 eV. Charges that weren't tried can be lower, as the film itself can trap further carriers. A bond is any contact within 0.45 Å of the covalent radii's sum that no third atom bridges at over 80°. Formation energies have the Fermi level at the method's own valence edge, and exchange atoms with bcc Nb and hcp Hf. They leave out what the glass itself gained, where undoing the defect shows a gain. If the Nb held all the change, its formal valence would be the charge plus 4.", "charges_tried": ["+1", "0", "−1"], "sites": 6, "levels": [{"charges": "+1/0", "above_valence_edge_in_hse06_ev": {"mean": 3.86, "standard_deviation": 0.28, "sites": 6}, "below_conduction_edge_in_hse06_ev": {"mean": 2.08, "standard_deviation": 0.26, "sites": 6}, "above_valence_edge_by_site_in_hse06_ev": [4.01, 4.11, 4.07, 3.35, 3.82, 3.79], "above_valence_edge_in_r2scan_ev": {"mean": 3.13, "standard_deviation": 0.28, "sites": 6}}, {"charges": "0/−1", "above_valence_edge_in_hse06_ev": {"mean": 4.84, "standard_deviation": 0.3, "sites": 6}, "below_conduction_edge_in_hse06_ev": {"mean": 1.1, "standard_deviation": 0.26, "sites": 6}, "above_valence_edge_by_site_in_hse06_ev": [4.89, 5.23, 5.11, 4.42, 4.78, 4.6], "above_valence_edge_in_r2scan_ev": {"mean": 4.02, "standard_deviation": 0.3, "sites": 6}}], "vertical_levels": [{"from_charge": "+1", "to_charge": "0", "above_valence_edge_in_hse06_ev": {"mean": 5.12, "standard_deviation": 0.35, "sites": 6}, "below_conduction_edge_in_hse06_ev": {"mean": 0.82, "standard_deviation": 0.33, "sites": 6}, "above_valence_edge_by_site_in_hse06_ev": [5.41, 5.31, 5.43, 4.51, 5.02, 5.04]}, {"from_charge": "0", "to_charge": "+1", "above_valence_edge_in_hse06_ev": {"mean": 2.45, "standard_deviation": 0.28, "sites": 6}, "below_conduction_edge_in_hse06_ev": {"mean": 3.49, "standard_deviation": 0.22, "sites": 6}, "above_valence_edge_by_site_in_hse06_ev": [2.13, 2.8, 2.71, 2.23, 2.55, 2.26]}, {"from_charge": "0", "to_charge": "−1", "above_valence_edge_in_hse06_ev": {"mean": 6.0, "standard_deviation": 0.22, "sites": 6}, "below_conduction_edge_in_hse06_ev": {"mean": -0.06, "standard_deviation": 0.17, "sites": 6}, "above_valence_edge_by_site_in_hse06_ev": [6.0, 6.23, 6.3, 5.81, 5.79, 5.89], "notes_on_hse06": ["At 4 of the 6 sites it lies within the conduction band."]}, {"from_charge": "−1", "to_charge": "0", "above_valence_edge_in_hse06_ev": {"mean": 3.55, "standard_deviation": 0.32, "sites": 6}, "below_conduction_edge_in_hse06_ev": {"mean": 2.38, "standard_deviation": 0.27, "sites": 6}, "above_valence_edge_by_site_in_hse06_ev": [3.35, 4.02, 3.81, 3.2, 3.62, 3.33]}], "u_by_charge_in_hse06_ev": {"0": {"mean": 0.98, "standard_deviation": 0.12, "sites": 6}}, "states_in_hse06": [{"charge": "+1", "sites_where_it_is_the_lowest_of_the_charges_tried_somewhere_in_the_gap": 6, "sites_by_unpaired_electrons": {"0": 6}, "bonds_of_the_added_Nb": {"O": {"mean_number": 6.0, "mean_length_angstrom": 2.02}}, "formation_energy_in_r2scan_ev": {"mean": 0.19, "standard_deviation": 0.2, "sites": 6}}, {"charge": "0", "sites_by_where_its_carriers_lie": {"on or beside the defect": 6}, "sites_where_it_is_the_lowest_of_the_charges_tried_somewhere_in_the_gap": 6, "sites_by_unpaired_electrons": {"1": 6}, "sites_by_element_with_most_spin": {"Nb": 6}, "spin_on_the_added_Nb_where_the_state_has_unpaired_electrons": {"mean": 0.77, "standard_deviation": 0.02, "sites": 6}, "bonds_of_the_added_Nb": {"O": {"mean_number": 6.0, "mean_length_angstrom": 2.08}}, "formation_energy_in_r2scan_ev": {"mean": 3.32, "standard_deviation": 0.18, "sites": 6}}, {"charge": "−1", "sites_by_where_its_carriers_lie": {"on or beside the defect": 6}, "sites_where_it_is_the_lowest_of_the_charges_tried_somewhere_in_the_gap": 6, "sites_by_unpaired_electrons": {"2": 5, "0": 1}, "sites_by_element_with_most_spin": {"Nb": 5}, "spin_on_the_added_Nb_where_the_state_has_unpaired_electrons": {"mean": 1.48, "standard_deviation": 0.06, "sites": 5}, "bonds_of_the_added_Nb": {"O": {"mean_number": 5.7, "mean_length_angstrom": 2.13}}, "formation_energy_in_r2scan_ev": {"mean": 7.35, "standard_deviation": 0.46, "sites": 6}}], "film": {"cells": 6, "atoms_in_a_cell": {"Hf": 18, "O": 72, "Si": 18}, "atoms_of_all_its_cells_by_number_of_bonds_in_r2scan": {"Hf": {"5": 20, "6": 59, "7": 25, "8": 4}, "O": {"2": 219, "3": 196, "4": 17}, "Si": {"4": 107, "5": 1}}, "density_in_r2scan_rvv10_g_per_cm3": 5.42, "static_dielectric_constant_in_r2scan": 9.19, "electronic_dielectric_constant_in_r2scan": 3.09, "gap_in_hse06_ev": 5.94, "gap_in_r2scan_ev": 4.77, "cells_found_to_trap_one_hole_stably_with_nothing_added_in_hse06": "6 of 6", "level_of_that_hole_above_valence_edge_in_hse06_ev": {"mean": 0.82, "standard_deviation": 0.19, "sites": 6}, "cells_found_to_trap_one_electron_stably_with_nothing_added_in_hse06": "6 of 6", "level_of_that_electron_above_valence_edge_in_hse06_ev": {"mean": 5.36, "standard_deviation": 0.13, "sites": 6}}, "run_times": ["a batch of r²SCAN relaxations in our DFT code, 64 runs (108 atoms): 13 to 932 s each on 16 vCPUs (AMD EPYC).", "a batch of HSE06 relaxations in our DFT code, 32 runs (108 atoms): 47 to 536 s each on 16 vCPUs (AMD EPYC).", "a batch of HSE06 single points in our DFT code, 6 runs (108 atoms): 408 to 579 s each on 16 vCPUs (AMD EPYC)."]}